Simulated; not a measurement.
{"material": "amorphous SiO₂/largely crystalline HfO₂ with an oxide layer of La", "family": "dipole layers between amorphous silica and largely crystalline hafnia", "design": {"dopant": "La", "codopant": null, "share": 50}, "added_cations_1e14_per_cm2": {"La": 7.26}, "method": "Learned potentials made this structure. NEP89 quenched the two films, and PET-MAD relaxed them, and then, with every mass set to 25 u, melted the middle of the stack at 5000 K, held it at 3200 K for 4.5 ps, cooled it to 1400 K in 9 ps and then to 100 K, and relaxed it. r²SCAN at 500 eV (PAW, Γ point, dipole correction) then relaxed it for up to 12 steps, towards 0.12 eV/Å. Atoms tagged 0 stayed where the potentials put them, and those tagged 2 moved as one body. The undoped stacks' and crystalline oxides' values were calculated beforehand in the DFT code, with the same PAW files. A threshold shift is the vacuum step of a blank, which is the same stack with a layer of HfO₂, less this stack's.", "check_against_measurements": "This method missed its check: for six elements, differences between mean shifts were 0.32 V off, where 0.25 was allowed and predicting no change gives 0.44. That supports a large change's direction, and not its size. The other quantities are unchecked.", "limits": "There is no silicon channel, gate metal or fixed charge, and the layer was put at the interface by hand. The potentials have no explicit long-range electrostatics. PET-MAD's energies favour large dipoles more than r²SCAN's do, so it probably exaggerates differences between layers. The slab's free faces can set its gap. The melt's height is fixed by an assumed volume for each oxide, which the added thickness mostly repeats.", "note": "This is one small glass. Its step scatters from glass to glass by 0.6 to 1.2 V, depending on the layer, so only the mean of many is a prediction. A state's shares are as the DFT code divides it among the atoms, and another division would give other shares.", "zero_of_the_shifts": "The blank only adds HfO₂ to HfO₂, which should shift nothing, yet its vacuum step lies 0.26 ± 0.05 V from that of the stack with no layer, for an unknown cause. So the zero of these shifts is unsure by about that much, and those from the blank were mostly more negative than the measured ones.", "threshold_shift_of_all_cells_V": {"mean": -0.573, "standard_error": 0.06, "cells": 127, "mean_from_the_stack_with_no_layer": -0.309}, "r2SCAN": {"vacuum_step_hafnia_less_silica_eV": -0.909, "slab_gap_eV": 4.535, "highest_filled_state_shares": {"O": 0.95, "Si": 0.0, "Hf": 0.04, "La": 0.0}, "lowest_empty_state_shares": {"O": 0.41, "Si": 0.03, "Hf": 0.03, "La": 0.53}, "threshold_shift_V": -0.591, "largest_force_left_eV_per_angstrom": 0.119, "dopants": {"La": {"effective_coordination_number": 5.72, "oxygen_bond_angstrom": 2.431, "share_of_its_oxygens_on_Si": 0.57, "share_of_its_oxygens_on_Hf": 0.46}}, "Si_O_Si_bridges": 40, "oxygens_on_one_Si": 16, "O_O_bonds": 0}, "structure_from_the_learned_potentials": {"cell_angstrom": [10.5, 10.5, 29.0], "elements": "O Si O O O O Si O O O Si O O O Si O O Si O Si O Si O O O Si O Si Si O Si Si O O O O Si O O O O O Si O O O O O Si Si Si Si O O O O O O O O Si O O Si Si Si O O Si O Si O O Hf O Hf Hf Hf Hf O Hf O Hf Hf O O Hf O Hf O Hf O Hf O O Hf O O O Hf O Hf O O O O O O O O O O Hf O O O O O O O O O O O Hf Hf Hf O Hf O O Hf O O O O Hf O Hf O Hf O O O O O O O O La O La La O La La O La O La La O O O", "tags": "01010000100110100100010101110100001000111101111011010101101111101001001111221122122112121211222211111221222112212122211112221221111212111222212111111111111111111111", "positions_angstrom": [[2.121, 7.28, 5.05], [6.631, 8.44, 9.795], [10.264, 1.556, 7.785], [4.738, 8.856, 13.687], [2.691, 8.242, 7.539], [8.355, 8.876, 6.604], [4.831, 10.38, 5.934], [0.05, 10.174, 5.824], [5.53, 8.74, 11.012], [6.27, 8.581, 8.172], [0.687, 0.964, 6.561], [0.981, 0.283, 10.962], [1.427, 2.708, 9.735], [10.127, 7.461, 5.421], [2.538, 7.409, 10.941], [0.096, 8.623, 7.837], [5.405, 4.219, 6.2], [5.309, 5.989, 9.96], [1.073, 3.748, 7.39], [0.381, 2.865, 8.544], [3.674, 9.359, 5.355], [6.413, 3.636, 11.631], [3.021, 3.514, 5.527], [3.841, 0.719, 15.997], [0.8, 4.905, 5.066], [7.002, 3.64, 14.595], [7.775, 9.277, 16.14], [5.88, 8.425, 12.621], [0.868, 6.426, 5.634], [6.699, 6.82, 10.062], [1.425, 3.586, 5.814], [3.498, 0.993, 8.156], [4.831, 1.484, 5.459], [4.603, 10.494, 7.526], [7.938, 9.275, 10.293], [6.742, 6.724, 6.442], [9.913, 8.779, 6.374], [4.023, 2.496, 7.758], [3.36, 0.76, 9.733], [2.102, 6.899, 12.378], [9.38, 10.48, 12.393], [5.326, 4.727, 11.012], [6.857, 8.356, 6.686], [2.102, 4.06, 12.354], [0.244, 4.688, 14.018], [9.637, 3.816, 9.017], [7.052, 9.604, 12.801], [1.055, 6.288, 7.252], [0.574, 3.799, 12.701], [2.457, 1.488, 16.303], [1.317, 7.613, 8.142], [10.317, 1.091, 11.736], [0.813, 2.128, 5.411], [9.047, 7.871, 12.196], [2.126, 0.716, 7.304], [6.48, 7.038, 13.172], [3.162, 0.953, 12.221], [6.137, 9.443, 5.69], [5.517, 2.345, 11.863], [1.45, 7.278, 9.714], [2.573, 0.046, 11.034], [7.531, 3.715, 10.483], [7.202, 4.046, 12.991], [5.452, 5.758, 6.813], [8.419, 9.293, 11.898], [3.242, 7.932, 6.022], [4.287, 6.706, 6.206], [3.882, 6.642, 10.329], [4.372, 2.923, 6.215], [5.309, 5.519, 8.42], [9.111, 3.472, 10.477], [0.318, 2.175, 12.853], [5.744, 9.732, 18.207], [7.776, 5.826, 18.613], [2.528, 3.449, 21.929], [4.279, 4.863, 22.415], [4.232, 5.988, 18.596], [9.49, 3.112, 19.775], [4.278, 10.11, 22.428], [6.033, 5.975, 22.135], [6.069, 8.503, 19.808], [9.527, 3.445, 21.933], [0.778, 4.86, 22.415], [2.485, 8.465, 19.858], [9.352, 1.892, 10.722], [2.528, 0.723, 22.132], [9.52, 8.475, 19.847], [4.277, 8.736, 23.9], [0.762, 0.543, 18.5], [7.774, 3.488, 23.888], [4.248, 0.539, 18.614], [0.841, 2.034, 19.937], [9.529, 2.194, 23.517], [2.528, 8.697, 21.945], [4.275, 3.491, 23.886], [0.78, 10.109, 22.428], [2.487, 7.094, 18.328], [0.734, 7.33, 20.075], [9.705, 1.874, 18.048], [0.861, 5.851, 18.568], [2.518, 9.876, 18.4], [7.78, 4.861, 22.418], [0.778, 6.295, 23.946], [7.8, 9.781, 20.147], [4.279, 1.052, 23.945], [6.026, 3.451, 21.931], [6.026, 8.698, 21.945], [0.802, 4.569, 20.229], [7.759, 4.596, 20.25], [0.779, 1.051, 23.947], [0.781, 3.489, 23.886], [9.472, 4.507, 18.29], [2.529, 7.442, 23.524], [4.295, 4.617, 20.268], [7.784, 6.295, 23.949], [9.528, 0.718, 22.137], [6.031, 0.723, 22.135], [6.09, 7.08, 18.189], [1.006, 0.808, 16.37], [8.108, 6.577, 16.036], [0.701, 9.858, 20.27], [9.53, 5.973, 22.131], [9.527, 8.694, 21.944], [4.278, 6.296, 23.944], [6.004, 3.167, 19.782], [7.777, 10.108, 22.43], [6.029, 2.199, 23.516], [4.302, 7.39, 20.049], [2.543, 3.219, 19.848], [2.624, 1.888, 17.973], [2.42, 2.913, 15.531], [2.529, 2.199, 23.514], [4.3, 9.875, 20.317], [2.527, 5.975, 22.13], [8.451, 3.43, 15.2], [0.819, 5.559, 16.563], [9.322, 8.123, 16.419], [7.779, 1.05, 23.95], [9.53, 7.441, 23.524], [0.779, 8.736, 23.9], [6.03, 7.444, 23.526], [7.793, 7.257, 20.037], [7.774, 8.735, 23.902], [6.01, 4.58, 18.277], [2.889, 8.999, 11.016], [9.526, 7.06, 18.217], [7.725, 2.101, 19.773], [2.643, 4.535, 18.335], [10.442, 7.677, 14.851], [1.834, 6.43, 14.657], [4.225, 2.034, 20.051], [5.932, 7.352, 15.713], [8.749, 6.193, 13.528], [6.171, 4.88, 15.198], [7.682, 0.548, 17.809], [10.455, 3.429, 16.183], [4.14, 6.029, 16.47], [4.933, 0.704, 13.701], [5.668, 1.969, 17.994], [3.35, 3.117, 10.832], [4.603, 3.629, 16.418], [6.048, 2.357, 14.846], [9.88, 4.325, 11.656], [9.813, 9.585, 18.061]]}, "structure_after_r2SCAN": {"cell_angstrom": [10.5, 10.5, 29.0], "elements": "O Si O O O O Si O O O Si O O O Si O O Si O Si O Si O O O Si O Si Si O Si Si O O O O Si O O O O O Si O O O O O Si Si Si Si O O O O O O O O Si O O Si Si Si O O Si O Si O O Hf O Hf Hf Hf Hf O Hf O Hf Hf O O Hf O Hf O Hf O Hf O O Hf O O O Hf O Hf O O O O O O O O O O Hf O O O O O O O O O O O Hf Hf Hf O Hf O O Hf O O O O Hf O Hf O Hf O O O O O O O O La O La La O La La O La O La La O O O", "tags": "01010000100110100100010101110100001000111101111011010101101111101001001111221122122112121211222211111221222112212122211112221221111212111222212111111111111111111111", "positions_angstrom": [[2.121, 7.28, 5.05], [6.63, 8.502, 9.774], [10.264, 1.556, 7.785], [4.679, 9.001, 13.572], [2.691, 8.242, 7.539], [8.355, 8.876, 6.604], [4.831, 10.38, 5.934], [0.05, 10.174, 5.824], [5.485, 8.854, 10.916], [6.27, 8.581, 8.172], [0.687, 0.964, 6.561], [0.948, 0.357, 11.004], [1.402, 2.7, 9.735], [10.127, 7.461, 5.421], [2.53, 7.472, 10.922], [0.096, 8.623, 7.837], [5.405, 4.219, 6.2], [5.293, 6.062, 9.939], [1.073, 3.748, 7.39], [0.381, 2.865, 8.544], [3.674, 9.359, 5.355], [6.376, 3.689, 11.536], [3.021, 3.514, 5.527], [3.621, 0.903, 15.844], [0.8, 4.905, 5.066], [6.833, 3.879, 14.493], [7.412, 9.497, 15.896], [5.827, 8.558, 12.514], [0.868, 6.426, 5.634], [6.685, 6.882, 10.069], [1.425, 3.586, 5.814], [3.498, 0.993, 8.156], [4.831, 1.484, 5.459], [4.603, 10.494, 7.526], [7.919, 9.372, 10.239], [6.742, 6.724, 6.442], [9.913, 8.779, 6.374], [4.023, 2.496, 7.758], [3.337, 0.798, 9.728], [2.124, 6.996, 12.377], [9.339, 10.574, 12.401], [5.29, 4.788, 10.968], [6.857, 8.356, 6.686], [2.041, 4.152, 12.181], [0.209, 4.886, 13.873], [9.623, 3.829, 8.95], [7.012, 9.708, 12.711], [1.055, 6.288, 7.252], [0.526, 3.94, 12.596], [2.207, 1.657, 16.054], [1.317, 7.613, 8.142], [10.279, 1.189, 11.744], [0.813, 2.128, 5.411], [9.01, 7.952, 12.095], [2.126, 0.716, 7.304], [6.392, 7.162, 13.057], [3.147, 1.019, 12.209], [6.137, 9.443, 5.69], [5.492, 2.396, 11.804], [1.438, 7.274, 9.71], [2.538, 0.112, 11.035], [7.474, 3.726, 10.372], [7.128, 4.158, 12.882], [5.452, 5.758, 6.813], [8.4, 9.388, 11.843], [3.242, 7.932, 6.022], [4.287, 6.706, 6.206], [3.876, 6.726, 10.299], [4.372, 2.923, 6.215], [5.309, 5.519, 8.42], [9.062, 3.515, 10.402], [0.238, 2.321, 12.836], [5.444, 10.003, 17.98], [7.48, 6.105, 18.29], [2.217, 3.72, 21.678], [3.967, 5.135, 22.164], [3.912, 6.244, 18.373], [9.174, 3.38, 19.533], [3.966, 10.382, 22.177], [5.721, 6.247, 21.884], [5.755, 8.758, 19.561], [9.216, 3.717, 21.682], [0.466, 5.132, 22.164], [2.187, 8.727, 19.618], [9.324, 1.946, 10.686], [2.216, 0.995, 21.881], [9.212, 8.742, 19.62], [3.966, 9.008, 23.649], [0.455, 0.792, 18.254], [7.463, 3.759, 23.636], [3.946, 0.794, 18.374], [0.542, 2.297, 19.677], [9.218, 2.466, 23.266], [2.216, 8.968, 21.694], [3.963, 3.763, 23.635], [0.468, 10.38, 22.177], [2.173, 7.354, 18.092], [0.448, 7.6, 19.89], [9.41, 2.125, 17.798], [0.541, 6.116, 18.393], [2.213, 10.125, 18.152], [7.469, 5.132, 22.167], [0.466, 6.566, 23.695], [7.494, 10.045, 19.909], [3.967, 1.324, 23.694], [5.714, 3.722, 21.68], [5.714, 8.97, 21.694], [0.501, 4.825, 20.008], [7.445, 4.86, 19.978], [0.467, 1.322, 23.696], [0.47, 3.761, 23.634], [9.2, 4.771, 18.069], [2.217, 7.713, 23.273], [4.0, 4.89, 20.022], [7.472, 6.566, 23.697], [9.216, 0.989, 21.886], [5.719, 0.995, 21.883], [5.716, 7.337, 17.96], [0.751, 0.988, 16.109], [7.771, 6.766, 16.103], [0.382, 10.136, 20.013], [9.218, 6.245, 21.879], [9.215, 8.966, 21.692], [3.967, 6.568, 23.693], [5.705, 3.454, 19.536], [7.465, 10.38, 22.179], [5.717, 2.47, 23.264], [3.981, 7.648, 19.826], [2.241, 3.461, 19.612], [2.313, 2.127, 17.709], [2.211, 3.067, 15.258], [2.218, 2.471, 23.263], [3.98, 10.137, 20.07], [2.216, 6.247, 21.879], [8.293, 3.956, 15.106], [0.558, 5.772, 16.393], [8.972, 8.396, 16.267], [7.467, 1.321, 23.699], [9.218, 7.713, 23.273], [0.467, 9.008, 23.649], [5.719, 7.716, 23.275], [7.48, 7.529, 19.724], [7.462, 9.007, 23.65], [5.691, 4.843, 18.002], [2.841, 9.067, 10.957], [9.297, 7.327, 18.041], [7.419, 2.368, 19.522], [2.351, 4.764, 18.101], [10.107, 7.878, 14.764], [1.695, 6.748, 14.673], [3.915, 2.299, 19.814], [5.638, 7.509, 15.496], [8.657, 6.298, 13.469], [5.85, 5.072, 14.941], [7.36, 0.837, 17.579], [10.309, 3.636, 16.015], [3.766, 6.253, 16.199], [4.926, 0.83, 13.664], [5.361, 2.238, 17.78], [3.335, 3.189, 10.75], [4.31, 3.836, 16.199], [6.037, 2.513, 14.839], [9.807, 4.413, 11.555], [9.482, 9.85, 17.808]]}, "run_times": ["melt and quench of 2 cells with the learned potential PET-MAD, 64 runs (164 atoms): 2,375 to 5,383 s each on 4 vCPUs (AMD EPYC, Intel Xeon).", "r²SCAN relaxation, 128 runs (164 atoms): 133 to 978 s each on 16 vCPUs (AMD EPYC, Intel Xeon).", "HSE06 single point, 4 runs (164 atoms): 462 to 799 s each on 16 vCPUs (AMD EPYC, Intel Xeon)."]}